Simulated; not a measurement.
{"property": "energy of a planar fault", "host": "ZnS", "host_structure": "zinc-blende", "fault": "intrinsic stacking fault on (1 1 1)", "condition": "10×10²⁰ free electrons per cm³", "series": ["The intrinsic stacking fault on (1 1 1) in zinc-blende ZnS, by free carriers"], "definition": "The energy is the excess over the perfect crystal, for each unit of the fault's area. The carriers have a uniform background of opposite charge in place of dopants, in the neutral crystal's lattice. The smearing weakens their binding, and a deep level can draw only on the carriers of this short cell.", "method": "r²SCAN, with plane waves and PAW, in a periodic cell of 28 atoms with no vacuum, and one fault in its 44 Å. The stacking defines the structure, so none was searched for. The atoms and the cell relaxed along the normal, keeping the threefold symmetry. The plane waves faded out smoothly about a cutoff of 360 eV, with Gaussian smearing of 0.1 eV, and energies are taken to zero width. It was relaxed on 13×13×1 k-points, and its energy is on 27×27×2. The DFT code's search for lower electronic states ran on each final structure, and included magnetic ones. HSE06, PBEsol and LDA repeated it as single points on r²SCAN's structures, at 300, 300 and 300 eV. The structures were scaled by 0.994 for PBEsol and 0.983 for LDA, which brings the pure host to that functional's own volume. HSE06 took the coarser mesh, and its energies add r²SCAN's change from that to the finer one. There is no spin–orbit coupling, and no vibration or temperature. Neighbours are listed out to 2.85 Å, or to 1.22 times the nearest one's distance if that is more.", "known_errors": "Against measured intrinsic, I2 and single Shockley faults in 20 semiconductors, the median error was 10% (6 mJ/m²) in r²SCAN, 11% in HSE06, 18% in PBEsol and 29% in LDA. r²SCAN missed by a factor of 1.7 to 4.6 in ZnO, where it was low, and in GaN, InN, BeO, ZnS and ZnSe, where it was high. Other stackings' energies weren't checked. Cells half as long again moved 14 faults' energies by 1.2 mJ/m² (0.5%) on average, and at most by 9 (2.5%). The effect of strain or of carriers hasn't been checked against measurements.", "fault_energy_mJ_per_m2": {"r2SCAN": 21.2, "HSE06": 13.5, "PBEsol": 20.8, "LDA": 24.7}, "agreement": "The methods agree on the sign. They span 11.2, or 56% of their mean size.", "at_the_fault_r2SCAN": {"energy_for_each_cell_of_the_plane_meV": 16.7, "area_of_that_cell_ang2": 12.58, "on_the_coarser_mesh_mJ_per_m2": 22.1, "expansion_along_the_normal_ang": 0.023, "layers_by_cubic_or_hexagonal_stacking": "cccccchhcccccc", "nearest_inequivalent_atoms": [{"element": "S", "height_ang": -3.51, "stacking": "cubic", "neighbours_ang": "4 Zn at 2.335", "bader_charge_e": -0.99}, {"element": "Zn", "height_ang": -2.73, "stacking": "hexagonal", "neighbours_ang": "3 S at 2.335, 1 S at 2.340", "bader_charge_e": 0.94}, {"element": "S", "height_ang": -0.39, "stacking": "hexagonal", "neighbours_ang": "4 Zn at 2.337", "bader_charge_e": -0.99}, {"element": "Zn", "height_ang": 0.39, "stacking": "hexagonal", "neighbours_ang": "4 S at 2.337", "bader_charge_e": 0.95}, {"element": "S", "height_ang": 2.73, "stacking": "hexagonal", "neighbours_ang": "4 Zn at 2.336", "bader_charge_e": -0.99}, {"element": "Zn", "height_ang": 3.51, "stacking": "cubic", "neighbours_ang": "4 S at 2.334", "bader_charge_e": 0.95}]}, "perfect_crystal_r2SCAN": {"space_group": "F-43m (216)", "unstrained_cell_to_which_the_indices_refer": {"a_ang": 5.39, "b_ang": 5.39, "c_ang": 5.39, "alpha": 90.0, "beta": 90.0, "gamma": 90.0}, "bulk_modulus_at_fixed_shape_and_sites_GPa": 79, "unstrained_gap_eV": 2.71, "atoms": [{"element": "S", "neighbours_ang": "4 Zn at 2.334", "bader_charge_e": -0.98}, {"element": "Zn", "neighbours_ang": "4 S at 2.334", "bader_charge_e": 0.94}]}, "structure_r2SCAN": {"space_group": "P3m1 (156)", "cell_ang": [[3.812, 0.0, 0.0], [1.906, 3.301, 0.0], [0.0, 0.0, 43.592]], "atoms_ang": ["Zn 0.000 0.000 -0.011", "S 0.000 0.000 2.323", "Zn 3.812 2.201 3.101", "S 3.812 2.201 5.435", "Zn 1.906 1.100 6.213", "S 1.906 1.100 8.547", "Zn 0.000 0.000 9.325", "S 0.000 0.000 11.660", "Zn 3.812 2.201 12.437", "S 3.812 2.201 14.772", "Zn 1.906 1.100 15.548", "S 1.906 1.100 17.884", "Zn 0.000 0.000 18.664", "S 0.000 0.000 21.004", "Zn 1.906 1.100 21.789", "S 1.906 1.100 24.127", "Zn 0.000 0.000 24.908", "S 0.000 0.000 27.240", "Zn 3.812 2.201 28.019", "S 3.812 2.201 30.353", "Zn 1.906 1.100 31.132", "S 1.906 1.100 33.465", "Zn 0.000 0.000 34.244", "S 0.000 0.000 36.578", "Zn 3.812 2.201 37.356", "S 3.812 2.201 39.690", "Zn 1.906 1.100 40.468", "S 1.906 1.100 42.803"]}, "notes_on_the_results": {"doubts": ["In HSE06 the DFT code warned of excitonic_instability. That is a numerical caution on a cell with little or no gap, and not a finding."]}, "run_times": ["r²SCAN relaxation of the perfect crystal, in the DFT code (2 atoms): 7 s on 8 vCPUs (AMD EPYC).", "r²SCAN relaxation of a fault, with single points of it and of the perfect crystal, in the DFT code (28 atoms): 589 s on 16 vCPUs (Intel Xeon).", "HSE06 single points on r²SCAN's structures, in the DFT code (28 atoms): 1,221 s on 16 vCPUs (AMD EPYC 9755).", "PBEsol search for the perfect crystal's volume, in the DFT code (2 atoms): 4 s on 8 vCPUs (AMD EPYC).", "PBEsol single points on r²SCAN's structures, in the DFT code (28 atoms): 167 s on 16 vCPUs (AMD EPYC).", "LDA search for the perfect crystal's volume, in the DFT code (2 atoms): 4 s on 8 vCPUs (AMD EPYC).", "LDA single points on r²SCAN's structures, in the DFT code (28 atoms): 189 s on 16 vCPUs (AMD EPYC)."]}